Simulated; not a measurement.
{"formula": "Ga3AlP4", "space_group": "P-43m", "property": "orbital make-up of the electronic states", "method": {"name": "r²SCAN, with Löwdin's projections of the states", "program": "our DFT code", "known_error": "In our tests on 61 crystals, our DFT code and VASP agreed within 0.05 eV on a centre and 1 point on a share nine times in ten, but another choice of orbitals often changes a share by 10 to 60% of itself, and typically moves a centre by 0.1 eV, or by 0.3 for an early metal's d and 0.7 for a metal's p."}, "notes": ["Our DFT code projects the states on free atoms' orbitals, made orthogonal by Löwdin's method, and our own script averages over energy, so counts and shares are approximate.", "A shell's centre is the mean energy of the middle 80% of its filled states, over all its element's atoms, and its marks are the means around their 10% and 90% points. Its count includes its share of the bonds, so a formally empty shell has one too.", "Energies are from the valence-band top, and states are counted down to −17 eV. A shell may have gaps between its marks, so its centre is a mean and needn't be a level. Weight in a distant band can pull a mark far out, and the centre too.", "The shares of the highest filled and the lowest empty state are means over any states that are degenerate with them. Those within 0.3 eV can differ, since a flatter band nearby can outweigh that state.", "The rest of the states lies in shells that aren't named, such as most elements' outer s, or in no orbital, as between the atoms.", "The remaining notes are on the crystal's structure and ground state.", "The gap in r²SCAN is typically 20 to 30% too narrow, by our tests."], "structure": {"cell": {"a": 5.46}, "sites": [["Ga", "3c", 0, 0.5, 0.5], ["Al", "1a", 0, 0, 0], ["P", "4e", 0.25, 0.25, 0.25]], "relaxed_in": "r²SCAN", "starting_structure": "an ordered model of a disordered alloy, made by putting other elements into a structure from the Materials Project or the Crystallography Open Database and relaxing it with the learned potential PET-OMat"}, "values": {"filled_shells": {"Ga 4s": {"electrons_per_atom": 1.0, "centre_eV": -7.07, "lower_mark_eV": -11.6, "upper_mark_eV": -3.6}, "Ga 4p": {"electrons_per_atom": 1.9, "centre_eV": null, "lower_mark_eV": null, "upper_mark_eV": -1.3}, "Al 3p": {"electrons_per_atom": 1.7, "centre_eV": null, "lower_mark_eV": null, "upper_mark_eV": -1.3}, "P 3p": {"electrons_per_atom": 3.8, "centre_eV": -2.88, "lower_mark_eV": -6.1, "upper_mark_eV": -1.0}}, "shares_within_0.3_eV_of_the_valence_band_top_percent": {"P 3p": 84, "Ga 4p": 11, "Al 3p": 2, "the rest": 3}, "shares_within_0.3_eV_of_the_conduction_band_bottom_percent": {"Ga 4p": 31, "Ga 4s": 15, "P 3p": 14, "Al 3p": 11, "the rest": 28}, "shares_of_the_highest_filled_state_percent": {"P 3p": 87, "Ga 4p": 9, "Al 3p": 1, "the rest": 3}, "shares_of_the_lowest_empty_state_percent": {"Ga 4p": 33, "Ga 4s": 15, "P 3p": 12, "Al 3p": 11, "the rest": 28}}, "ground_state": {"method": "r²SCAN", "program": "our DFT code", "energy_above_hull_meV_per_atom": 3, "magnetic_order": "none"}, "notes_on_the_results": {"notes": ["Part of Ga 4p lies far down, among the s bands, which pull its lower mark down to −10.8 eV, and can pull its centre too, which comes out at −4.53 eV, so neither is given as a value.", "Part of Al 3p lies far down, among the s bands, which pull its lower mark down to −11.0 eV, and can pull its centre too, which comes out at −4.71 eV, so neither is given as a value."]}, "run_times": {"this_property": ["Our DFT code, r²SCAN single point with density of states (8 atoms, 5×5×5 k-mesh, 10×10×10 k-mesh for the density of states): 13 s on 4 vCPUs (AMD EPYC)."]}}